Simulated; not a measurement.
{"formula": "Rb2Ni(CO3)2", "space_group": "R-3m", "property": "band gap", "method": {"name": "HSE06, without phonons or spin–orbit coupling", "program": "dft", "known_error": "In our tests on 44 magnetic insulators of 3d metals, HSE06 missed the measured gap, mostly an edge of absorption, by 0.7 eV on average, and was usually too wide."}, "notes": ["Whether the gap is direct is judged in the zone of the magnetic cell, which is twice as large as the crystal's primitive cell and folds its bands.", "Excitations within a partly filled d shell can absorb light far below this gap.", "The remaining notes are on the crystal's structure and ground state.", "r²SCAN+U can choose the wrong magnetic order, or give one to a crystal that really has none."], "structure": {"cell": {"a": 5.205, "c": 18.241}, "sites": [["Rb", "6c", 0, 0, 0.209], ["Ni", "3a", 0, 0, 0], ["C", "6c", 0, 0, 0.3975], ["O", "18h", 0.1432, 0.8568, 0.6]], "relaxed_in": "r²SCAN+U (U = 2.4 eV on Ni)", "starting_structure": "a calculated one from the Alexandria database"}, "values": {"band_gap_eV": 4.56, "gap_type": "indirect", "least_direct_gap_eV": 4.77, "sizes_of_the_largest_moments_within_atomic_spheres_μB": {"Ni": 1.77}}, "ground_state": {"method": "r²SCAN+U", "program": "dft", "energy_above_hull_meV_per_atom": 50, "band_gap_eV": 3.16, "magnetic_order": "antiferromagnetic"}, "run_times": {"this_property": ["HSE06 single point with band energies (22 atoms, 18 k-points, bands at 8 k-points, spin-polarised): 44 s on 16 vCPUs (Intel Xeon)."]}}